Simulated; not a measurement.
{"formula": "Cu2ZnSnSe4", "space_group": "I-4", "property": "quasiparticle band gap", "method": {"name": "G₀W₀ from HSE06 with the DFT code's correction for the incomplete basis, without phonons or spin–orbit coupling", "program": "The DFT code, with the basis correction from", "known_error": "In our tests on 40 compounds of Cu, G₀W₀ from HSE06 with the basis correction and the self-energy's diagonal alone missed 27 measured band gaps by 0.2 eV on average (by 5% in the median) and by 0.9 at worst, and was too wide in 20 and too narrow in 7. It lay from 0.15 eV above to 0.96 eV above the 13 measured optical gaps, which excitons can lower, and differed from them by 14% in the median. Spin–orbit coupling was included in 1 of those tests."}, "notes": ["Spin–orbit coupling on Sn can narrow the gap by tenths of an eV or more where its p or d states form a band edge, above all a degenerate one."], "values": {"band_gap_eV": 1.05, "gap_type": "direct", "valence_top_at": "Γ", "conduction_bottom_at": "Γ", "least_direct_gap_eV": 1.05, "numerical_error_eV": 0.25, "quasiparticle_weight_at_valence_top": 0.73, "quasiparticle_weight_at_conduction_bottom": 0.78, "gap_between_the_same_states_in_HSE06_eV": 0.78, "gap_between_the_same_states_with_bare_exchange_eV": 7.2, "band_gap_with_spin_orbit_eV": null}, "measured": ["The measured band gap is 0.98 eV, at an unstated temperature, by diffuse reflectance, taken here to be of the form with space group I-4 (Gong et al., Physica Status Solidi (C), 2015).", "A measured gap includes the effects of vibrations and of spin–orbit coupling, which usually narrow it, and an optical one is lower again by the exciton's binding. Where the gap is indirect, a value that isn't said to be direct or indirect may be the lowest direct gap.", "Measured: band gap 1.05 eV (kesterite, 300 K, direct).", "Measured: band gap 1.0 eV (kesterite, approximate value).", "Measured: band gap 1.0 eV.", "Measured: band gap 1.0 eV (tetragonal).", "Measured: band gap 1.0 eV (direct)."], "structure": {"cell": {"a": 5.7, "c": 11.378}, "sites": [["Cu", "2a", 0, 0, 0], ["Cu", "2c", 0, 0.5, 0.25], ["Zn", "2b", 0, 0, 0.5], ["Sn", "2d", 0, 0.5, 0.75], ["Se", "8g", 0.2333, 0.259, 0.1201]], "relaxed_in": "r²SCAN", "starting_structure": "a calculated one from the Materials Project"}, "ground_state": {"method": "r²SCAN", "program": "dft", "energy_above_hull_meV_per_atom": 6, "band_gap_eV": 0.08, "band_gap_with_spin_orbit_eV": 0.0, "magnetic_order": "none"}, "notes_on_the_results": {"notes": ["On 75 k-points, with the screening and the empty bands cut off at 100 eV, G₀W₀'s gap is an unconverged 0.71 eV between the final edge states. Extrapolating the mesh, from 32 and 75 points, changes that by +0.05 eV. The DFT code's own correction for the incomplete basis, taken from two further runs on that finer mesh, one without it and one with it and with the program's own choice of bands and screening cutoff, changes it by +0.28 eV. The numerical error is about ±0.25 eV, mostly from the basis. The basis's share of that error isn't measured for this crystal, but is taken as 40% of the correction, and at least 0.25 eV.", "The compact d levels of Cu and Zn converge very slowly with the basis in GW, so where they form a band edge, the gap rests on the DFT code's correction for that basis, and may be off by a few tenths of an eV. Its accuracy isn't established for Zn, where the error may be larger.", "Spin–orbit coupling leaves r²SCAN with little or no gap, so its effect isn't estimated.", "The gap with spin–orbit coupling isn't given. The coupling's effect is taken from r²SCAN's band edges, and without a hybrid the crystal has hardly any gap.", "As is usual, this G₀W₀ takes only the self-energy's diagonal, and linearises the quasiparticle equation. The weights Z are from the runs without the basis correction.", "The DFT code gives the quasiparticle levels and their correction for the basis, and our own scripts extrapolate them in k-points and interpolate them onto a denser mesh of k-points."]}, "run_times": {"this_property": ["G₀W₀@HSE06 quasiparticle energies with their ground state (8 atoms, 32 k-points, 484 bands, 100 eV screening cutoff): 6.0 min on 16 vCPUs (AMD EPYC).", "G₀W₀@HSE06 quasiparticle energies with their ground state (8 atoms, 75 k-points, 484 bands, 100 eV screening cutoff): 21 min on 60 vCPUs (Intel Xeon).", "r²SCAN single point with band energies, 2 runs (8 atoms, 245 k-points): 23 s (bands at 1 k-point) and 58 s (bands at 13 k-points) on 4 vCPUs.", "G₀W₀@HSE06 quasiparticle energies without the basis correction, with their ground state (8 atoms, 75 k-points, 484 bands, 100 eV screening cutoff): 28 min on 4 vCPUs (Intel Xeon).", "G₀W₀@HSE06 quasiparticle energies with the basis correction, with their ground state (8 atoms, 75 k-points, 317 bands, 100 eV screening cutoff): 18 min on 4 vCPUs (Intel Xeon).", "r²SCAN+SOC single point with band energies (8 atoms, 128 k-points, with a search for the band edges): 59 s on 16 vCPUs (AMD EPYC).", "Together these used 26 vCPU-hours."]}}